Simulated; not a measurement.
{"formula": "LaIr4Si2", "space_group": "P4_2/mnm", "property": "orbital make-up of the electronic states", "method": {"name": "r²SCAN, with Löwdin's projections of the states", "program": "our DFT code", "known_error": "In our tests on 61 crystals, our DFT code and VASP agreed within 0.05 eV on a centre and 1 point on a share nine times in ten, but another choice of orbitals often changes a share by 10 to 60% of itself, and typically moves a centre by 0.1 eV, or by 0.3 for an early metal's d and 0.7 for a metal's p."}, "notes": ["Our DFT code projects the states on free atoms' orbitals, made orthogonal by Löwdin's method, and our own script averages over energy, so counts and shares are approximate.", "A shell's centre is the mean energy of the middle 80% of its filled states, over all its element's atoms, and its marks are the means around their 10% and 90% points. Its count includes its share of the bonds, so a formally empty shell has one too.", "Energies are from the Fermi level, and states are counted down to −12 eV, or −17 for La 5d and Si 3p. A shell may have gaps between its marks, so its centre is a mean and needn't be a level. Weight in a distant band can pull a mark far out, and the centre too.", "Densities of states are of both spins, and are converged to about 5%, except beside narrow peaks and in dips. Those at the Fermi level are averaged over about 0.1 eV, so beside a steep edge they take in its tail.", "The rest of the states lies in shells that aren't named, such as most elements' outer s, or in no orbital, as between the atoms. Most metals' empty p shells aren't projected on, so their neighbours' counts and shares take in part of that weight.", "The d shell of La is wide enough to take in part of the neighbours' states, so its weight in the filled states and at the Fermi level can be too high.", "The f shell of La is empty in the free atom, so its count is mixed in from other states, and its weight in the filled states and at the Fermi level depends much on the projection.", "These states are calculated without spin–orbit coupling, which would split Ir 5d."], "values": {"filled_shells": {"La 5d": {"electrons_per_atom": 2.3, "centre_eV": -3.46, "lower_mark_eV": -8.6, "upper_mark_eV": -1.0}, "La 4f": {"electrons_per_atom": 0.2, "centre_eV": -2.17, "lower_mark_eV": -5.7, "upper_mark_eV": -0.4}, "Ir 5d": {"electrons_per_atom": 8.0, "centre_eV": -3.46, "lower_mark_eV": -6.2, "upper_mark_eV": -0.9}, "Si 3p": {"electrons_per_atom": 2.8, "centre_eV": -4.57, "lower_mark_eV": -7.8, "upper_mark_eV": -1.6}}, "states_at_the_fermi_level_per_eV_per_atom": 0.46, "mean_states_per_eV_per_atom_in_ranges_from_the_fermi_level": {"−1.5 to 0 eV": 0.68, "−0.3 to 0 eV": 0.39, "0 to 0.3 eV": 0.47, "0 to 1.5 eV": 0.5}, "shares_at_the_fermi_level_percent": {"Ir 5d": 72, "Si 3p": 10, "La 5d": 6, "La 4f": 2, "the rest": 11}, "states_at_the_fermi_level_per_eV_per_atom_of_its_element": {"La 5d": 0.19, "La 4f": 0.053, "Ir 5d": 0.57, "Si 3p": 0.17}}, "structure": {"cell": {"a": 7.696, "c": 3.846}, "sites": [["La", "2a", 0, 0, 0], ["Ir", "8i", 0.1616, 0.5759, 0], ["Si", "4f", 0.2721, 0.2721, 0]], "relaxed_in": "r²SCAN", "starting_structure": "a calculated one from the Alexandria database"}, "ground_state": {"method": "r²SCAN", "program": "our DFT code", "energy_above_hull_meV_per_atom": 95, "magnetic_order": "none"}, "notes_on_the_results": {"notes": ["Within 1.5 eV of the Fermi level the density of states, per eV and atom and averaged over about 0.1 eV, is highest (0.96) at −0.55 eV. Within 1.5 eV of the Fermi level it is lowest (0.36) at +1.35 eV."]}, "run_times": {"this_property": ["Our DFT code, r²SCAN single point with density of states (14 atoms, 225 k-points, 1,377-point k-mesh for the density of states): 17 s on 16 vCPUs (AMD EPYC)."]}}